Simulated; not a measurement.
{"formula": "HgCdSe2", "space_group": "P3m1", "property": "Seebeck coefficient against doping and temperature", "of": {"carriers": "electrons"}, "method": {"name": "Boltzmann equation at a constant relaxation time, on r²SCAN's bands with spin–orbit coupling and without rVV10", "program": "The DFT code and BoltzTraP2 26.3.1", "known_error": "In our tests on six undoped semimetals at 300 K, it had the wrong sign in four, and missed the measured coefficients by 9 to 177 μV/K. In later tests with the DFT code on ScAs and WSi₂, whose bands overlap by over 1 eV, it had the right signs, and missed their small coefficients by up to 7 μV/K. In our tests on 18 doped crystals with gaps under 1 eV in r²SCAN, it missed 76 measured coefficients by 24 μV/K in the median, and nine in ten by under 100."}, "notes": ["BoltzTraP2 interpolated the bands from 101 k-points that symmetry leaves distinct, and misses further points near the edges by about 3 meV.", "The undoped values hang on the gap, and the coefficient above all on the assumption that electrons and holes have the same relaxation time.", "Each mass is that of one parabolic band with as many electrons and the same conductivity or Seebeck coefficient. Those are of the electrons alone, and count the undoped crystal's own among them.", "The values without an axis are for grains of all orientations side by side.", "While one sign of carrier conducts, the coefficient depends on how the relaxation time changes with energy, and not on its length. The second set of values has scattering in proportion to the density of states, which in doped crystals missed measurements by more, nearly always falling short, and sometimes had the wrong sign.", "Doping only moves the Fermi level in the static crystal's bands, which is crude at 10²¹ per cm³. Phonon drag and polarons are left out, and whether the crystal can be so doped or so heated isn't calculated."], "caution": "Some of these results are doubtful; see the notes after them.", "structure": {"cell": {"a": 4.332, "c": 7.069}, "sites": [["Hg", "1a", 0, 0, 0], ["Cd", "1b", "1/3", "2/3", 0.4972], ["Se", "1a", 0, 0, 0.3769], ["Se", "1b", "1/3", "2/3", 0.8725]], "relaxed_in": "r²SCAN+rVV10", "starting_structure": "a calculated one from the Open Quantum Materials Database"}, "values": {"net_doping_per_cm3": [1e+18, 1e+19, 1e+20, 1e+21], "seebeck_coefficient_microvolt_per_K": {"300 K": [-89, -40, null, null], "600 K": [-104, -78, null, null], "900 K": [-95, -101, null, null]}, "seebeck_coefficient_with_scattering_by_density_of_states_microvolt_per_K": {"300 K": [-19, -2, null, null], "600 K": [-36, -7, null, null], "900 K": [-35, -17, null, null]}, "seebeck_coefficient_by_axis_microvolt_per_K": {"a": {"300 K": [-87, -39, null, null], "600 K": [-101, -77, null, null], "900 K": [-90, -99, null, null]}, "c": {"300 K": [-94, -41, null, null], "600 K": [-112, -81, null, null], "900 K": [-104, -105, null, null]}}, "conductivity_over_relaxation_time_1e18_per_ohm_m_s": {"300 K": [0.61, 3.1, null, null], "600 K": [1.1, 3.0, null, null], "900 K": [2.0, 3.1, null, null]}, "conductivity_over_relaxation_time_by_axis_1e18_per_ohm_m_s": {"a": {"300 K": [0.66, 3.3, null, null], "600 K": [1.1, 3.1, null, null], "900 K": [2.1, 3.3, null, null]}, "c": {"300 K": [0.51, 2.8, null, null], "600 K": [0.91, 2.7, null, null], "900 K": [1.8, 2.9, null, null]}}, "undoped_seebeck_coefficient_microvolt_per_K": {"300 K": -118, "600 K": -100, "900 K": -91}, "undoped_seebeck_coefficient_with_scattering_by_density_of_states_microvolt_per_K": {"300 K": -74, "600 K": -43, "900 K": -37}, "undoped_seebeck_coefficient_by_axis_microvolt_per_K": {"a": {"300 K": -115, "600 K": -96, "900 K": -86}, "c": {"300 K": -124, "600 K": -109, "900 K": -102}}, "undoped_conductivity_over_relaxation_time_1e18_per_ohm_m_s": {"300 K": 0.23, "600 K": 0.92, "900 K": 1.9}, "undoped_conductivity_over_relaxation_time_by_axis_1e18_per_ohm_m_s": {"a": {"300 K": 0.26, "600 K": 0.98, "900 K": 2.0}, "c": {"300 K": 0.19, "600 K": 0.79, "900 K": 1.7}}, "undoped_carriers_of_each_sign_per_cm3": {"300 K": 2.9e+17, "600 K": 2e+18, "900 K": 5.7e+18}, "fermi_level_above_the_conduction_band_bottom_eV": {"300 K": [0.11, 0.31, null, null], "600 K": [0.14, 0.3, null, null], "900 K": [0.2, 0.29, null, null]}, "conductivity_mass_in_electron_masses": {"300 K": [0.047, 0.091, null, null], "600 K": [0.066, 0.095, null, null], "900 K": [0.091, 0.11, null, null]}, "seebeck_mass_in_electron_masses": {"300 K": [0.033, 0.062, null, null], "600 K": [0.045, 0.064, null, null], "900 K": [0.06, 0.07, null, null]}, "highest_power_factor_over_relaxation_time_1e10_W_per_m_K2_s": {"300 K": 0.5, "600 K": 1.8, "900 K": 3.8}, "doping_at_that_power_factor_per_cm3": {"300 K": 3e+18, "600 K": 1e+19, "900 K": 4e+19}, "seebeck_coefficient_at_that_power_factor_microvolt_per_K": {"300 K": -61, "600 K": -69, "900 K": -73}, "with_a_coefficient_of_at_least_100_microvolt_per_K": {"highest_power_factor_over_relaxation_time_1e10_W_per_m_K2_s": {"300 K": 0.47, "600 K": 1.6, "900 K": 3.2}, "doping_at_that_power_factor_per_cm3": {"300 K": 7e+17, "600 K": 4e+18, "900 K": 1e+19}, "seebeck_coefficient_at_that_power_factor_microvolt_per_K": {"300 K": -101, "600 K": -100, "900 K": -100}}, "gap_of_these_bands_eV": 0.05}, "ground_state": {"method": "r²SCAN+rVV10", "program": "dft", "energy_above_hull_meV_per_atom": 18, "magnetic_order": "none"}, "notes_on_the_results": {"notes": ["The undoped crystal's own electrons and holes change the coefficient by 10 μV/K or more up to 10¹⁸ per cm³ at 600 K and up to 10¹⁹ at 900 K, and the second set's often at heavier doping and lower temperature too. Those values hang on the gap, and on giving electrons and holes the same relaxation time. r²SCAN usually makes a gap too narrow. HSE06 gives these bands a gap of 0.47 eV.", "The bands have a gap of 0.05 eV, against a gap of 0.14 eV without spin–orbit coupling. A narrow gap or an overlap can change much with the method, and these results with it.", "Within 0.3 eV of their bottom, the conduction bands have minima at Γ (one valley).", "A null Seebeck coefficient at one doping is where the Fermi level would lie over 0.5 eV beyond the gap, which wasn't calculated.", "The highest power factor is sought among the dopings of 10¹⁷ to 10²¹ per cm³ that give the coefficient the carriers' own sign, and leave the Fermi level within 0.5 eV of the gap. At 900 K it is still rising at one of those limits. At 300, 600 and 900 K its coefficient is under 100 μV/K in size, so the carriers' own conduction of heat would leave a poor thermoelectric.", "The remaining notes are on the crystal's structure and ground state.", "In r²SCAN+rVV10, a gap as narrow as this crystal's is often half the real one, or less."]}, "run_times": {"this_property": ["r²SCAN single point, 2 runs (4 atoms): 6 s (108 k-points) and 11 s (450 k-points) on 4 vCPUs (AMD EPYC).", "r²SCAN single point with band energies, 2 runs (4 atoms, 240 k-points): 7 s (bands at 3 k-points) and 17 s (bands at 141 k-points) on 4 vCPUs (AMD EPYC).", "r²SCAN+SOC single point with band energies, 2 runs (4 atoms, 196 k-points): 11 s (bands at 54 k-points) and 11 s (bands at 56 k-points) on 16 vCPUs (AMD EPYC).", "r²SCAN+SOC single point with band energies, 2 runs (4 atoms, 196 k-points): 13 s (bands at 3 k-points) and 16 s (bands at 12 k-points) on 4 vCPUs (AMD EPYC).", "BoltzTraP2, band interpolation and Boltzmann transport (4 atoms, 12 bands, 101 irreducible k-points): 15 s on 4 vCPUs (Intel Xeon).", "BoltzTraP2, band interpolation and search for valleys (4 atoms, 12 bands, 101 irreducible k-points): 15 s on 4 vCPUs (Intel Xeon).", "Together these used 13 vCPU-minutes."]}}